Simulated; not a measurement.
{"formula": "In8SbAs7", "space_group": "F-43m", "property": "dilute substitutional solute", "of": {"solute": "Co"}, "method": {"name": "r²SCAN+rVV10 supercell, relaxed in a fixed cell and corrected for its strain", "program": "dft", "known_error": "In pure non-magnetic metals, plain r²SCAN missed 22 measured heats of solution by 0.13 eV on average and up to 0.5, 32 changes of volume by 0.6 Å³ and up to 3.8, with transition metals' the worst, and 18 bindings with a vacancy by 0.07 eV and up to 0.2, and all three heats at saturation were 0.3 to 0.7 eV too high; no compound was checked."}, "notes": ["One atom of Co took the place of one of In or Sb or As in a supercell of 64 atoms that repeats every 12.3 Å, and the atoms were relaxed in the fixed cell. Each of five unlike sites was calculated.", "No site between the atoms was calculated. Each relaxation kept its starting symmetry, so a lower form with less would have been missed. Zero-point motion and the entropy of vibrations are left out.", "An element's sites are numbered in the order in which the structure lists them.", "The values leave out spin–orbit coupling."], "caution": "Some of these results are doubtful; see the notes after them.", "structure": {"cell": {"a": 12.278}, "sites": [["In", "16e", 0.1295, 0.1295, 0.1295], ["In", "16e", 0.6247, 0.6247, 0.6247], ["Sb", "4a", 0, 0, 0], ["As", "4b", 0.5, 0.5, 0.5], ["As", "24g", 0.5005, 0.25, 0.25]], "relaxed_in": "r²SCAN+rVV10", "starting_structure": "an ordered model of a disordered alloy, made by putting other elements into a structure from the Materials Project or the Crystallography Open Database and relaxing it with the learned potential PET-OMat"}, "values": {"replaces": "In", "site": ["In", "16e", 0.1295, 0.1295, 0.1295], "heat_of_solution_from_its_element_eV": 1.19, "chemical_potential_of_the_replaced_atom_for_that_heat_from_its_element_eV": -0.4, "heat_of_solution_at_saturation_eV": 1.39, "change_of_volume_Å3_per_solute_atom": -20.7, "solute_moment_μB": 2.0}, "ground_state": {"method": "r²SCAN+rVV10", "program": "dft", "energy_above_hull_meV_per_atom": 12, "magnetic_order": "none"}, "notes_on_the_results": {"notes": ["Its heat of solution on In1 is 1.19 eV, counted from ferromagnetic fcc Co (space group Fm-3m, lower in r²SCAN+rVV10 than its usual form). That is for the growth of the host that favours the solute most, with a chemical potential, counted from the element at 0 K, of −0.40 eV for In, in equilibrium with elemental Sb and solid InAs from the Materials Project. It would be 1.43 eV on In2, 2.94 eV on Sb, 3.12 eV on As2 and 3.24 eV on As1, in the growth that favours each. So those differences aren't site preferences. In a growth in which the host is poorest in In, the Co prefers the site of In1 to that of Sb by 2.15 eV. In a growth in which the host is poorest in Sb, the Co prefers the site of In1 to that of Sb by 1.34 eV. In a growth in which the host is poorest in As, the Co prefers the site of In1 to that of Sb by 1.34 eV. At saturation the heat on In1 is 1.39 eV, with chemical potentials, counted from the elements at 0 K, of 0.00 eV for Co and −0.20 eV for In, in equilibrium with elemental Co, solid InAs from the Materials Project and solid CoSbAs (structure by analogy). That heat depends on how stable solid CoSbAs really is, for which only a predicted structure was used. The higher that is, the less dissolves. r²SCAN puts the magnetic metal Co too low in energy beside many of its compounds, so a heat that is counted from it may be some tenths of an eV too high, above all where the solute loses its moment.", "Relaxing moves the nearest atoms: 3 As by 0.23 Å inwards on average; 1 Sb by 0.28 Å inwards. By the cell's stress and the host's bulk modulus, each atom of Co would shrink the crystal by 20.7 Å³, or 72% of a mean atom's volume. For the fixed cell's strain, 0.03 eV has been taken off its energy there. For so large a misfit, larger cells changed the heats by up to 0.2 eV in our tests. The Co has a moment of 2.00 μB. A real solute's may fluctuate or be screened, which this calculation can't show, and its size and heat depend on it. The cell has a net moment of 2.07 μB, along the solute's.", "Only the neutral solute was calculated. The host's bands only touch or overlap slightly, so the real crystal may have a gap, and a charged solute may then cost less.", "The remaining notes are on the crystal's structure and ground state.", "The ground state's bands, in r²SCAN+rVV10, touch or overlap only slightly, and that functional can close a real gap."]}, "run_times": {"this_property": ["Choice of a supercell: 2 s on 16 vCPUs (AMD EPYC).", "r²SCAN+rVV10 single point, 12 runs: from 17 s (16 atoms, 500 k-points) to 7.8 min (64 atoms, 5×5×5 k-mesh, spin-polarised) on 16 vCPUs (AMD EPYC), summing to 35 min.", "r²SCAN+rVV10 single point (64 atoms, 5×5×5 k-mesh, spin-polarised): 7.4 min on 32 vCPUs (AMD EPYC).", "r²SCAN+rVV10 relaxation in a fixed cell, 15 runs (64 atoms, 3×3×3 k-mesh): from 60 s (4 steps) to 6.9 min (spin-polarised, 5 steps) on 16 vCPUs, summing to 38 min.", "Together these used 24 vCPU-hours.", "Its runs, timed or not, include those on the perfect crystal, but not any shared ones behind its elements' energies and its competing phases."]}}